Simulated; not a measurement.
{"formula": "SrRuF6", "space_group": "R-3m", "property": "Mössbauer parameters", "of": {"nucleus": "99Ru"}, "method": {"name": "r²SCAN", "program": "dft", "known_error": "In our tests its isomer shifts missed 11 measured ones by 0.06 mm/s on average, of a range of 1.9."}, "notes": ["The parameters are for atoms at rest. Velocities are for the γ ray of 89.4 keV. The coupling is eQVzz, for the excited level's tabulated quadrupole moment Q of +231 mb (Stone, IAEA, INDC(NDS)-0833, 2021).", "The hyperfine field rests on the calculated magnetic order, leaves out its orbital and dipolar parts, which can be as large, and isn't given as a value. In our tests on two oxides, with parallel spins, it was 0.9 and 2.9 times the measured one.", "The isomer shift is against Ru metal, from the density at the nucleus by a straight line that is fitted to the measured shifts of 11 sites. Four of those are complex ions, which we calculated in salts of our own choice. We haven't compared this nucleus's calculated couplings with measured ones.", "The gradients are those of the magnetic state, whose order, uneven filling of the orbitals or slight distortion can give a site a gradient or an asymmetry that the structure's symmetry forbids.", "The gradient at Ru depends on how its open d shell is filled, which spin–orbit coupling, left out here, can change. In our tests on four salts of Fe with nearly degenerate d orbitals, the splittings were mostly 1.6 to 3 times too large.", "The remaining notes are on the crystal's structure and ground state.", "r²SCAN can choose the wrong magnetic order, or give one to a crystal that really has none."], "caution": "The crystal's structure or ground state is in some doubt; see the notes after the results.", "structure": {"cell": {"a": 7.235, "c": 7.005}, "sites": [["Sr", "3a", 0, 0, 0], ["Ru", "3b", 0, 0, 0.5], ["F", "18h", 0.1209, 0.8791, 0.6683]], "relaxed_in": "r²SCAN", "starting_structure": "a calculated one from the Alexandria database"}, "values": {"sites": {"Ru": {"isomer_shift_mm_per_s": -0.31, "quadrupole_coupling_mm_per_s": 1.93, "Vzz_1e21_V_per_m2": 25.0, "asymmetry": 0.33, "Vzz_axis": "at right angles to c", "contact_hyperfine_field_T": null}}}, "ground_state": {"method": "r²SCAN", "program": "dft", "energy_above_hull_meV_per_atom": 0, "magnetic_order": "antiferromagnetic"}, "notes_on_the_results": {"notes": ["At Ru the calculation gives a contact hyperfine field of size 41.4 T.", "By Löwdin's projections, Ru's d orbitals hold 5.87 electrons, and dxy + dx²−y² − (dxz + dyz)/2 − dz² is +0.67, with z along the axis of Vzz. These counts move charge from anions to cations, so they compare only between sites with like neighbours, and to about 0.03 electron. A positive imbalance makes Vzz more positive, but uneven p orbitals, which aren't counted, often outweigh it.", "The remaining notes are on the crystal's structure and ground state.", "In its magnetic order, a distortion strains the crystal by up to 2.2% and shifts atoms by up to 0.03 Å, which is averaged out in the structure that is given.", "Without a U, the gap in r²SCAN of a compound with moments on an open d shell can be several times too narrow.", "The ground state leaves out spin–orbit coupling, which is strong on Ru, and can change or remove the moments, and with them the order and any gap."]}, "run_times": {"this_property": ["r²SCAN single point with electric field gradients (16 atoms, 216 k-points, spin-polarised): 30 s on 16 vCPUs (AMD EPYC).", "r²SCAN single point (16 atoms, 216 k-points, spin-polarised): 38 s on 16 vCPUs (AMD EPYC).", "Together these used 18 vCPU-minutes."]}}